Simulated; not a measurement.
{"formula": "Rb2CaHf3O8", "space_group": "R3m", "property": "Bader charges", "method": {"name": "r²SCAN, with Bader's analysis of the density", "program": "our DFT code", "known_error": "In our tests on over 100 crystals, our DFT code's and VASP's mean charges of an element differed by 0.01 e in the median, and by about 0.3 e at most, in perchlorates, where our DFT code's match a calculation with all the electrons."}, "notes": ["A Bader charge is not an oxidation state: in a salt it's usually smaller, and in an alloy it also counts how the atoms share the space.", "Our own script averages the atoms' charges, and gives any maximum of the density on a bond between two like atoms of a non-metal or metalloid to those atoms.", "The values leave out spin–orbit coupling.", "The remaining notes are on the crystal's structure and ground state.", "The gap in r²SCAN is typically 20 to 30% too narrow, by our tests."], "values": {"mean_charges_e": {"Rb": 0.87, "Ca": 1.55, "Hf": 2.66, "O": -1.41}, "mean_basin_volumes_Å3": {"Rb": 27.6, "Ca": 11.5, "Hf": 10.4, "O": 16.9}}, "structure": {"cell": {"a": 6.53, "c": 20.364}, "sites": [["Rb", "3a", 0, 0, 0], ["Rb", "3a", 0, 0, 0.3523], ["Ca", "3a", 0, 0, 0.5177], ["Hf", "9b", 0.1654, 0.8346, 0.8334], ["O", "3a", 0, 0, 0.2184], ["O", "3a", 0, 0, 0.7815], ["O", "9b", 0.1575, 0.8425, 0.1186], ["O", "9b", 0.1857, 0.8143, 0.5536]], "relaxed_in": "r²SCAN", "starting_structure": "a calculated one from the Alexandria database"}, "ground_state": {"method": "r²SCAN", "program": "our DFT code", "energy_above_hull_meV_per_atom": 66, "magnetic_order": "none"}, "notes_on_the_results": {"notes": ["The basins leave out 7% of the cell, where the density is under 0.001 electrons per bohr³."]}, "run_times": {"this_property": ["Our DFT code, r²SCAN single point with Bader charges (14 atoms, 196 k-points): 25 s on 4 vCPUs (Intel Xeon)."]}}